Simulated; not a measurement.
{"fragment": "Ni(CH3CH(CH2)NCHCHNCH(CH3)CH3)(iPr-dad)", "formula": "NiC16H31N4", "abbreviations": {"iPr-dad": "1,4-diisopropyl-1,4-diazabutadiene, C8H16N2"}, "face": "NiAl(100)", "about": "Part of a network of reactions for the thermal atomic layer deposition of NiAl on itself. The slab was cut from the crystal at rev-vdW-DF2's lattice (a = 2.881 Å), and is 8.6 Å thick, with its lowest 57% of atoms held and Al outermost. In rev-vdW-DF2 its surface energy is 26% above that of the lowest face that was tried, (110), at chemical potentials midway between those of the film's equilibria with its two neighbouring solids. In rev-vdW-DF2's tests of this slab with Cl, CO and an adatom, a finer k-mesh than the energies' moved an energy of adsorption by up to 0.02 eV (1.4%), a wider cell (where the site was the same) by 0.007 eV (0.4%), and more held layers by 0.03 eV (1.9%), where the percentages are of those energies' mean size.", "method": "Plane-wave PAW DFT. rev-vdW-DF2 made the structures and vibrations, from starts that learned potentials proposed, and r²SCAN+rVV10, optB88-vdW and RPBE are single points on those structures. optB88-vdW is close kin to rev-vdW-DF2, so their agreement shows little, and RPBE has no dispersion, so it binds large fragments too weakly. A star marks what is adsorbed. Each fragment is alone in its cell on a clean face, where a film that grows is crowded and rough. Energies are electronic, with no zero-point energy unless they say so. The slab is Al72Ni54, with its lowest 72 atoms held, in a cell of 1.49 nm² by 27.5 Å, with a dipole correction. Its k-mesh is 2×2 shifted for structures and 3×3 shifted for energies, which are extrapolated from a Gaussian smearing of 0.2 eV. Each energy had a search for lower electronic states. rev-vdW-DF2's also tested for a magnet, and the other methods have spin only where it found one. Free molecules and solids were relaxed in rev-vdW-DF2 too, in cells and meshes of their own, and each method has one cutoff for them and the slab. Atoms count as bonded within 1.22 times the sum of their covalent radii plus 0.1 Å, and hollows of different stacking aren't told apart. Wavenumbers are with the slab held still, so by the reduced mass the stretch of a bond to one of its atoms is too low, by up to about half where that atom is much the lighter.", "search": "The learned potential PET-MAD relaxed 112 starts, which were made by docking it at random sites. It then tried 96 changes to the lowest. Another learned potential relaxed 144 more starts. DFT relaxed 3 of the proposed structures.", "known_errors": ["Against 9 binding energies of H, O and small molecules on Ru, Rh and Ir, derived from measurements, the mean absolute error was 0.33 eV (29% of the mean size) in rev-vdW-DF2, 0.49 (43%) in r²SCAN+rVV10, 0.33 (29%) in optB88-vdW and 0.29 (25%) in RPBE. In rev-vdW-DF2, all of them were too strong. RPBE's error is mostly that of NH₃ and two alkanes, which it binds too weakly or not at all. In rev-vdW-DF2, 7 differences between them of over 0.2 eV (0.61 on average) were 25% off, and 100% had the right sign. So rev-vdW-DF2 missed our pass mark (0.2 eV and 25%, with differences under 50% off and 85% right in sign). Trends between faces are barely tested. No measured case had a halogen, a precursor or a large ligand, or was on Mo or a compound.", "In all 26 whole reactions that were checked against tabulated enthalpies (of metal halides, carbonyls and RuO₄), all four methods put the way from the gaseous precursor to the film too far uphill, by a mean 1.6 to 1.9 eV a molecule (47% to 57% of the mean size). Their spread doesn't show this error, and how it's shared among the steps is unknown.", "A random 75 early fragments were searched again, about three times as hard and from another seed. In rev-vdW-DF2 that found a state over 0.1 eV lower (3% of a mean formation energy) in 6 of them, by at most 0.8 eV. The larger ones among them had had about 50 to 65 starts on PET-MAD, where later ones have 112."], "first_starts_that_became_something_else_on_PET-MAD": {"Ni(CH3CH(CH3)NCHCNCH(CH2)CH3)(iPr-dad)* + H*": 3, "Ni(CH3CH(CH2)NCHCHNCH(CH3)CH3)* + iPr-dad*": 2, "Ni(iPr-dad)* + CH3CH(CH2)NCHCHNCH(CH3)CH3*": 2, "Ni(cyclo[CH(CH3)CH2N(CHCHNCH(CH3)2)])(iPr-dad)*": 2, "others": 18}, "formation_energy_eV": {"reaction": "Ni(solid) + 16 CH4(g) + 4 NH3(g) → Ni(CH3CH(CH2)NCHCHNCH(CH3)CH3)(iPr-dad)* + 22.5 H2(g)", "rev-vdW-DF2": 9.48, "r²SCAN+rVV10": 11.14, "optB88-vdW": 8.89, "RPBE": 16.58, "range": "7.69 eV, 67% of their mean size (2.25 eV without RPBE)", "signs": "agree"}, "in_rev-vdW-DF2": {"bonded": "Ni to 1 Al; C to 1 Al (×2); N to 1 Al (×3); N to 2 Al", "bonds_to_the_slab_Å": {"Ni1–Al(s)": [2.26], "C2–Al(s)": [2.04], "N11–Al(s)": [1.99], "C14–Al(s)": [2.43], "N16–Al(s)": [1.98], "N37–Al(s)": [2.0, 2.15], "N42–Al(s)": [1.88]}, "own_bonds_Å": {"C2–C5": 1.53, "C5–C7": 1.53, "Ni1–N11": 2.17, "C5–N11": 1.51, "N11–C12": 1.4, "C12–C14": 1.38, "Ni1–N16": 2.13, "C14–N16": 1.44, "N16–C17": 1.5, "C17–C19": 1.53, "C17–C23": 1.53, "C27–C31": 1.52, "C31–C33": 1.53, "C31–N37": 1.51, "Ni1–C38": 1.98, "N37–C38": 1.48, "Ni1–C40": 2.02, "C38–C40": 1.44, "C40–N42": 1.4, "N42–C43": 1.48, "C43–C45": 1.53, "C43–C49": 1.53}, "bader_charge_e": -4.11, "bader_charges_e": {"Ni1": 0.1, "C2": -0.63, "C5": 0.31, "C7": 0.02, "N11": -1.28, "C12": 0.28, "C14": 0.04, "N16": -1.27, "C17": 0.32, "C19": 0.0, "C23": 0.01, "C27": 0.02, "C31": 0.29, "C33": 0.01, "N37": -1.43, "C38": 0.12, "C40": 0.29, "N42": -1.37, "C43": 0.35, "C45": 0.01, "C49": 0.02}, "work_function_eV": {"clean": 4.24, "with_it": 3.22}, "largest_move_of_a_slab_atom_Å": 0.28, "poses_and_their_eV_above_it_on_the_structures_mesh": [["Ni to 1 Al; C to 1 Al (×2); N to 1 Al (×3); N to 2 Al", 0.0], ["Ni to 4 Al and 1 Ni; C to 1 Al (×2); N to 1 Al (×3); N to 2 Al", 0.38], ["Ni to 2 Al; C to 1 Al (×3); N to 1 Al (×4)", 0.49]], "structure_Å": "Ni1 0.00 0.00 1.99; C2 -0.02 -3.60 2.13; H3 0.03 -4.57 2.66; H4 0.85 -3.02 2.48; C5 -1.28 -2.88 2.62; H6 -2.17 -3.52 2.40; C7 -1.23 -2.63 4.13; H8 -1.12 -3.58 4.66; H9 -0.37 -1.99 4.38; H10 -2.14 -2.13 4.50; N11 -1.48 -1.57 1.89; C12 -2.68 -0.95 2.22; H13 -3.54 -1.58 2.52; C14 -2.84 0.42 2.15; H15 -3.79 0.85 2.52; N16 -1.71 1.28 1.98; C17 -1.56 2.23 3.14; H18 -0.61 2.75 2.93; C19 -2.66 3.27 3.26; H20 -3.66 2.83 3.42; H21 -2.46 3.93 4.12; H22 -2.71 3.92 2.37; C23 -1.42 1.46 4.46; H24 -0.68 0.65 4.37; H25 -2.38 1.01 4.76; H26 -1.09 2.14 5.26; C27 4.64 -0.77 3.53; H28 3.93 -0.33 4.24; H29 5.41 -1.31 4.11; H30 5.14 0.05 2.99; C31 3.96 -1.73 2.57; H32 4.74 -2.13 1.90; C33 3.38 -2.94 3.30; H34 2.92 -3.65 2.60; H35 2.64 -2.67 4.07; H36 4.20 -3.47 3.81; N37 3.01 -1.01 1.63; C38 1.89 -0.44 2.41; H39 1.70 -1.04 3.31; C40 1.66 0.97 2.62; H41 1.35 1.24 3.64; N42 2.29 2.01 1.92; C43 2.80 3.12 2.74; H44 3.24 3.84 2.01; C45 1.73 3.91 3.49; H46 0.95 4.28 2.80; H47 2.18 4.78 3.99; H48 1.24 3.30 4.27; C49 3.94 2.71 3.67; H50 3.59 1.99 4.43; H51 4.76 2.24 3.10; H52 4.34 3.59 4.19; Al(s) 0.34 0.04 -0.24; Al(s) 0.26 -3.98 0.15; Al(s) -1.64 -1.91 -0.06; Al(s) -3.81 0.01 -0.03; Al(s) -1.67 1.98 0.13; Al(s) 4.15 -0.01 0.13; Al(s) 2.34 -1.94 -0.02; Al(s) 2.26 2.10 0.04"}, "run_times": ["a search for a fragment's poses with the learned potential PET-MAD (178 atoms): 3,348 s on 16 vCPUs (Intel Xeon).", "relaxations with a learned potential, and not DFT (178 atoms): 41 s on one shared H100.", "rev-vdW-DF2 relaxation of a slab, 4 runs (126 to 178 atoms): 69 to 1,230 s each on 16 vCPUs (AMD EPYC, Intel Xeon).", "rev-vdW-DF2 single point on a slab, with a search for lower electronic states, 3 runs (126 to 178 atoms): 41 to 953 s each on 16 vCPUs (AMD EPYC).", "r²SCAN+rVV10 single point on a slab, with a search for lower electronic states, 2 runs (126 to 178 atoms): 311 to 635 s each on 16 vCPUs (Intel Xeon).", "optB88-vdW single point on a slab, with a search for lower electronic states, 2 runs (126 to 178 atoms): 93 to 259 s each on 16 vCPUs (AMD EPYC, Intel Xeon).", "RPBE single point on a slab, with a search for lower electronic states, 2 runs (126 to 178 atoms): 72 to 196 s each on 16 vCPUs (AMD EPYC, Intel Xeon).", "rev-vdW-DF2 force constants of an adsorbate by finite differences in the DFT code, 9 runs (178 atoms): 843 to 3,144 s each on 16 vCPUs (AMD EPYC, Intel Xeon)."]}